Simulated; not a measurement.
{"formula": "Ca2AlMoO6", "space_group": "P2_1/c", "property": "relaxed structure and formation energy", "method": {"name": "r²SCAN+U (U = 2.7 eV on Mo)", "program": "dft", "known_error": "On oxides and halides with a U in our tests, it missed measured formation enthalpies by 0.03 eV per atom and volumes by 1% on average. Its competing phases and elements may have used any of our builds. Put on one zero, their energies agreed within 0.13 meV per atom in nine of ten, but about one magnetic run in fifty ended in another state."}, "notes": ["A learned potential took the relaxation's first steps, and DFT finished it. No distortion of lower symmetry was looked for, except any that an order of spins or orbitals brings, so the crystal may be unstable against one.", "The hull is built from a list of measured and predicted phases of these elements, in the same method. Most of those were relaxed by a learned potential and then loosely by DFT, which in a few left the potential's cell as it was.", "The energies of the metals with a U, and of O₂, F₂ and Cl₂, each have a shift that is fitted to measured formation enthalpies.", "A label such as O1 counts that element's sites, in the structure's order.", "The formation energy is relative to fcc Ca, fcc Al, Mo's fitted energy and O₂'s fitted energy.", "Our list of phases has no other structure of this formula, so none was compared.", "The gap in r²SCAN+U may be too narrow, but a U on Mo or W can also open a gap in a crystal that is really a metal.", "r²SCAN+U can choose the wrong magnetic order, or give one to a crystal that really has none.", "A U can give moments to a compound with one d electron that really has none, as it does the metal SrVO₃, and VO₂, whose ions really pair."], "caution": "Some of these results are doubtful; see the notes after them.", "values": {"formation_energy_eV_per_atom": -2.975, "energy_above_hull_meV_per_atom": 8, "band_gap_eV": 1.09, "gap_is_direct": false, "least_direct_gap_eV": 1.18, "density_g_per_cm3": 4.55, "volume_Å3_per_atom": 10.91, "magnetic_order": "ferromagnetic", "kind_of_order_is_decided_in_this_method": true, "net_moment_μB_per_formula_unit": 1.0, "dimensions_of_bonding": 3, "is_polar": false, "nearest_neighbours_Å": {"Al–O": 1.88, "Mo–O": 1.91, "Ca–O": 2.34}, "neighbours": {"Ca": "10 O (8 at 2.34 to 2.66 and 2 at 3.01 to 3.03 Å) [2 more O at 3.18 to 3.25 Å]", "Al": "6 O (2 at 1.88, 2 at 1.89 and 2 at 1.95 Å) [AlO₆ octahedron]", "Mo": "6 O (2 at 1.91 and 4 at 2.00 Å) [MoO₆ octahedron]", "O1": "1 Al at 1.88 Å, 1 Mo at 2.00 Å (Al–O–Mo 155°) and 3 Ca (1 at 2.35, 1 at 2.59 and 1 at 2.63 Å)", "O2": "1 Mo at 1.91 Å, 1 Al at 1.95 Å (Mo–O–Al 157°) and 3 Ca (1 at 2.40, 1 at 2.59 and 1 at 2.66 Å)", "O3": "1 Al at 1.89 Å, 1 Mo at 2.00 Å (Al–O–Mo 157°) and 4 Ca (2 at 2.34 to 2.43 and 2 at 3.01 to 3.03 Å)"}, "shortest_distances_of_other_pairs_Å": {"Ca–Al": 3.11, "Ca–Mo": 3.15, "Ca–Ca": 3.73, "Al–Mo": 3.78}, "lowest_mixture_of_other_formulas": [{"formula": "Ca2Al2O5", "space_group": "Ima2", "share_of_atoms": 0.45, "formation_energy_eV_per_atom": -3.39, "structure_is_from": "the Materials Project"}, {"formula": "CaMoO4", "space_group": "I4_1/a", "share_of_atoms": 0.3, "formation_energy_eV_per_atom": -2.662, "structure_is_from": "the Materials Project"}, {"formula": "CaMoO3", "space_group": "P2_1/c", "share_of_atoms": 0.25, "formation_energy_eV_per_atom": -2.637, "structure_is_from": "the Materials Project"}], "energy_above_that_mixture_meV_per_atom": 8}, "structure": {"cell": {"a": 5.328, "b": 5.372, "c": 9.264, "beta": 124.63}, "sites": [["Ca", "4e", 0.2402, 0.0378, 0.7467], ["Al", "2a", 0, 0, 0], ["Mo", "2d", 0.5, 0, 0.5], ["O", "4e", 0.1635, 0.2191, 0.4603], ["O", "4e", 0.2566, 0.7148, 0.4651], ["O", "4e", 0.3144, 0.0164, 0.2427]], "relaxed_in": "r²SCAN+U (U = 2.7 eV on Mo)", "before_relaxation": {"source": "a calculated one from the Alexandria database", "space_group": "P2_1/c", "cell": {"a": 5.39, "b": 5.45, "c": 9.378, "beta": 124.72}, "sites": [["Ca", "4e", 0.2397, 0.0396, 0.7469], ["Al", "2a", 0, 0, 0], ["Mo", "2d", 0.5, 0, 0.5], ["O", "4e", 0.1601, 0.2192, 0.4582], ["O", "4e", 0.2548, 0.7127, 0.4633], ["O", "4e", 0.3178, 0.0186, 0.2422]]}}, "notes_on_the_results": {"notes": ["Through its 10 O, Ca shares faces with 2 Ca, 2 Al and 2 Mo, edges with 4 Ca, 2 Al and 2 Mo, and corners with 8 Ca. Through its 6 O, Al shares faces with 4 Ca, edges with 4 Ca, and corners with 6 Mo. Through its 6 O, Mo shares faces with 4 Ca, edges with 4 Ca, and corners with 6 Al.", "Occupations of the d shells' natural orbitals, out of 1 for each spin, with U = 2.7 eV on Mo: Mo, majority 0.98, 0.41, 0.38, 0.36, 0.34 and minority 0.38, 0.37, 0.31, 0.29, 0.24.", "The electrons with a U may settle in several states, and this is the lowest that a search found in this cell.", "The band gap is indirect, from a point near k = (0.46, 0, −0.25) to Γ. Both edges of the gap belong to the majority spin. The least direct gap within one spin lies at a point near k = (0.05, 0, 0.39). Here k is in the reciprocal axes of the conventional cell."]}, "run_times": {"relaxation_and_ground_state": ["The learned potential PET-MAD, first guess at the structure, which DFT may not use (20 atoms): 13 s on 4 vCPUs (Intel Xeon).", "r²SCAN+U single point, 7 runs (20 atoms): from 11 s (48 k-points, light settings) to 42 s (48 k-points, spin-polarised) on 4 vCPUs (AMD EPYC), summing to 2.4 min.", "r²SCAN+U single point, 14 runs (spin-polarised): from 11 s (20 atoms, 48 k-points, light settings) to 70 s (80 atoms, 48 k-points) on 16 vCPUs (AMD EPYC), summing to 6.5 min.", "r²SCAN+U search for the lowest filling of the orbitals, 2 runs (20 atoms, 12 k-points, spin-polarised, light settings): 13 s to 4.8 min each on 4 vCPUs (AMD EPYC).", "r²SCAN+U relaxation (20 atoms, 96 k-points, spin-polarised, 9 steps): 34 s on 16 vCPUs (AMD EPYC).", "r²SCAN+U single point with band energies, 3 runs (20 atoms, 192 k-points, spin-polarised): from 20 s (bands at 40 k-points) to 40 s (bands at 20 k-points) on 16 vCPUs, summing to 87 s.", "Together these used 2.8 vCPU-hours."]}}